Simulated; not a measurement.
{"formula": "LaRh", "space_group": "P6_3/mmc", "property": "plasma frequency and Fermi velocity", "method": {"name": "r²SCAN", "program": "The DFT code and BoltzTraP2 26.3.1", "known_error": "In our tests on 28 metals, its plasma frequencies missed the measured ones by 13% in the median and were mostly too high, most of all in the magnets Fe and FeSn, at 1.7 and 2.6 times the measured."}, "notes": ["BoltzTraP2 interpolated the bands from 432 irreducible k-points. The sums over the Fermi surface are at 300 K, without spin–orbit coupling. The plasma frequency is Drude's, unscreened. All electrons are taken to have one mean free path λ, which isn't calculated. Correlations that make electrons heavier are left out."], "values": {"plasma_frequency_eV": 3.15, "rms_fermi_velocity_1e5_m_per_s": 5.4, "resistivity_times_mean_free_path_1e-16_ohm_m2": 28.4, "lowest_plasma_frequency_eV": 3.09, "highest_plasma_frequency_eV": 3.17, "resistivity_times_mean_free_path_along_best_axis_1e-16_ohm_m2": 27.8, "resistivity_times_mean_free_path_along_worst_axis_1e-16_ohm_m2": 29.8}, "structure": {"cell": {"a": 4.406, "c": 5.893}, "sites": [["La", "2c", "1/3", "2/3", 0.25], ["Rh", "2a", 0, 0, 0]], "relaxed_in": "r²SCAN", "starting_structure": "a calculated one from the Alexandria database"}, "ground_state": {"method": "r²SCAN", "program": "dft", "energy_above_hull_meV_per_atom": 0, "magnetic_order": "none"}, "notes_on_the_results": {"notes": ["The plasma frequency is 3.17 eV in the ab plane and 3.09 along c, with a root mean square of 3.15. On their own k-mesh, these sums have 0.32 states per eV and atom at the Fermi level.", "The resistivity times λ is 27.8 × 10⁻¹⁶ Ω m² in the ab plane and 29.8 along c, with a harmonic mean of 28.4."]}, "run_times": {"this_property": ["r²SCAN single point with band energies, 5 runs (4 atoms, 567 k-points): from 7 s (bands at 80 k-points) to 14 s (bands at 320 k-points) on 4 vCPUs (AMD EPYC), summing to 53 s.", "BoltzTraP2, band interpolation and Boltzmann transport, 3 runs (4 atoms, 3 bands): from 6 s (162 irreducible k-points) to 8 s (432 irreducible k-points) on 4 vCPUs (AMD EPYC), summing to 21 s.", "Together these used 4.9 vCPU-minutes."]}}